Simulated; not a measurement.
{"formula": "Ba2CaSi4B2O14", "space_group": "I-42m", "property": "spin–orbit splittings at the band edges", "method": {"name": "r²SCAN with spin–orbit coupling", "program": "dft", "known_error": "In our tests on 11 semiconductors with no atom heavier than tellurium, r²SCAN's split-off energies were typically 5% under the measured ones (in Carrier and Wei, arXiv:cond-mat/0403409), while its gaps are usually too narrow, and its spin splittings have had only one test against measurement (Sakano et al., arXiv:1205.3005)."}, "notes": ["The bands, and so the gap, were made self-consistent with spin–orbit coupling, with no atom moved.", "Coordinates of k are in the reciprocal axes of the conventional cell.", "The remaining notes are on the crystal's structure and ground state.", "The gap in r²SCAN is typically 20 to 30% too narrow, by our tests."], "structure": {"cell": {"a": 10.947, "c": 10.296}, "sites": [["Ba", "8i", 0.2048, 0.2048, 0.4991], ["Ca", "4e", 0, 0, 0.2553], ["Si", "16j", 0.0146, 0.2987, 0.7636], ["B", "8f", 0.167, 0, 0], ["O", "8i", 0.0937, 0.0937, 0.0664], ["O", "16j", 0.0029, 0.1969, 0.3455], ["O", "16j", 0.0604, 0.2462, 0.9023], ["O", "16j", 0.1107, 0.3765, 0.2116]], "relaxed_in": "r²SCAN", "starting_structure": "a measured one from the Crystallography Open Database"}, "values": {"r²SCAN_gap_without_the_coupling_eV": 5.53, "r²SCAN_gap_with_the_coupling_eV": 5.53, "valence_top_at": "near k = (0.58, 0, 0.08)", "conduction_bottom_at": "Γ", "valence_spin_splitting_meV": 4, "conduction_spin_splitting_meV": 0, "conduction_spin_splitting_coefficient_α_eV_Å": "under 0.05"}, "ground_state": {"method": "r²SCAN", "program": "dft", "energy_above_hull_meV_per_atom": 0, "magnetic_order": "none"}, "notes_on_the_results": {"notes": ["Without the coupling, neither edge is a threefold level that lies clear of the other bands, so no split-off energy is given.", "Spins at the valence edge: the band's two branches lie 3.9 meV apart. The edge is a valley away from the k-points at which time reversal makes them meet, so it has no linear coefficient.", "Spins at the conduction edge: the band's two branches lie within 1 meV of each other. Near Γ they have no splitting that is linear in k, or one with a coefficient under 0.05 eV Å."]}, "run_times": {"this_property": ["r²SCAN+SOC single point with band energies (46 atoms, 3×3×3 k-mesh, with a search for the band edges over many further k-points): 2.3 min on 16 vCPUs (AMD EPYC)."]}}